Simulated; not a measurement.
{"series": "Wet etching of Ge(OH)₃–OSiH₃, with no further water molecules", "what_changes": "the etchant", "about": "These values are gathered from the members' own records, and the series may have further members that aren't given here. A pair of members is compared in the methods that have both. The methods disagree on it if two put it in opposite orders, each by more than any stated margin, and it's otherwise too close to tell if one is within that margin. Signs are counted likewise. A percentage is null where the mean size is within the margin. Agreement between methods doesn't show that they're right.", "quantities": [{"quantity": "the free-energy barrier at 25 °C, in kJ/mol, as the largest rise from the separate reactants, their complex or an intermediate", "methods_and_checks": ["Each cluster is a free molecule, whose name gives the bond that breaks after a dash, or as atoms 1 and 2 of its SMILES, and one step's rate isn't a film's etch rate. The functionals' values are def2-TZVPD single points by PySCF 2.15.1, in SMD water unless another continuum is named, on B3LYP-D4's structures, which a learned potential proposed, and with B3LYP-D4's vibrations. Any CCSD(T) is Psi4 1.11's DLPNO, with MP2's correction to the basis limit and ωB97M-V's solvation. The separate reactants are the cluster alone, and the etchant with its waters, each at 1 mol/L but for water, which is pure. Every method's barrier is along the path whose top is the lowest found by ωB97M-V, though it may start from a minimum beside that path, and every method's highest free energy is on that same path, which needn't be the lowest by the other methods. These calculations missed their check against measurements. ωB97M-V's barriers are 13 kJ/mol (17%) off on average for molecules in water, and order 49 of 53 clearly different pairs rightly, but its differences are about as far off as the measured ones are large. Against films' etch rates it's 27 kJ/mol (30%) off for Si, Ge and their compounds, and 44 (54%) too low for metals' oxides. It orders only 24 of 35 clear pairs of films rightly, and wrongly makes nitride faster than silica in dilute HF, and Ge slower than Si in H₂O₂.", {"for": ["OH⁻", "H₃O⁺ (hydrolysis)", "F⁻", "HF₂⁻"], "about": "The continuum alone hydrates a small ion too weakly, so with few waters the separate reactants lie too high, by tens of kJ/mol where there are none, and the levels above them are too low. The barrier can still be much higher, with so little water to carry a proton or hydrate the group that leaves."}, {"for": ["OH⁻", "H₃O⁺ (hydrolysis)"], "about": "Water's own path also runs in such a bath, so a barrier above water's doesn't mean that this etchant slows the step."}], "members": [{"member": "water", "note": "Direct.", "ωB97M-V": 106.5, "PBE0-D3(BJ)": 103.0, "r²SCAN-D4": 93.0, "LC-ωPBE-D3(BJ)": 109.6, "CCSD(T)": 122.1, "ωB97M-V in C-PCM": 103.1}, {"member": "OH⁻", "note": "Associative.", "ωB97M-V": 41.9, "PBE0-D3(BJ)": 44.7, "r²SCAN-D4": 42.5, "LC-ωPBE-D3(BJ)": 44.7, "CCSD(T)": 50.2, "ωB97M-V in C-PCM": 35.2}, {"member": "H₃O⁺ (hydrolysis)", "note": "Associative. Its record lists a doubt.", "ωB97M-V": 52.1, "PBE0-D3(BJ)": 62.7, "r²SCAN-D4": 58.6, "LC-ωPBE-D3(BJ)": 60.7, "CCSD(T)": 59.6, "ωB97M-V in C-PCM": 46.7}, {"member": "HF", "note": "Associative.", "ωB97M-V": 82.1, "PBE0-D3(BJ)": 73.4, "r²SCAN-D4": 71.9, "LC-ωPBE-D3(BJ)": 78.2, "CCSD(T)": 89.0, "ωB97M-V in C-PCM": 79.4}, {"member": "F⁻", "note": "Associative.", "ωB97M-V": 72.5, "PBE0-D3(BJ)": 64.3, "r²SCAN-D4": 67.8, "LC-ωPBE-D3(BJ)": 71.8, "CCSD(T)": 63.4, "ωB97M-V in C-PCM": 71.1}, {"member": "HF₂⁻", "note": "Associative.", "ωB97M-V": 29.9, "PBE0-D3(BJ)": 30.9, "r²SCAN-D4": 27.5, "LC-ωPBE-D3(BJ)": 31.7, "CCSD(T)": 31.6, "ωB97M-V in C-PCM": 30.0}, {"member": "H₃PO₄", "note": "Associative.", "ωB97M-V": 44.2, "PBE0-D3(BJ)": 42.0, "r²SCAN-D4": 35.8, "LC-ωPBE-D3(BJ)": 45.1, "ωB97M-V in C-PCM": 36.7}], "agreement": {"margin": 4.0, "all methods": {"on_each_member's_sign": {"agree": 7, "disagree": 0}, "on_each_pair's_order": {"agree": 19, "disagree": 0, "too_close_to_tell": 2}}, "PBE0-D3(BJ) against ωB97M-V": {"on_each_member's_sign": {"agree": 7, "disagree": 0}, "on_each_pair's_order": {"agree": 19, "disagree": 0, "too_close_to_tell": 2}, "mean_difference": -1.17, "mean_absolute_difference_as_percent_of_the_mean_size": 8.6, "mean_absolute_difference_in_changes_between_members_as_percent_of_their_mean_size": 24.9}, "r²SCAN-D4 against ωB97M-V": {"on_each_member's_sign": {"agree": 7, "disagree": 0}, "on_each_pair's_order": {"agree": 20, "disagree": 0, "too_close_to_tell": 1}, "mean_difference": -4.59, "mean_absolute_difference_as_percent_of_the_mean_size": 10.8, "mean_absolute_difference_in_changes_between_members_as_percent_of_their_mean_size": 25.9}, "LC-ωPBE-D3(BJ) against ωB97M-V": {"on_each_member's_sign": {"agree": 7, "disagree": 0}, "on_each_pair's_order": {"agree": 20, "disagree": 0, "too_close_to_tell": 1}, "mean_difference": 1.8, "mean_absolute_difference_as_percent_of_the_mean_size": 5.1, "mean_absolute_difference_in_changes_between_members_as_percent_of_their_mean_size": 13.9}, "ωB97M-V in C-PCM against ωB97M-V": {"on_each_member's_sign": {"agree": 7, "disagree": 0}, "on_each_pair's_order": {"agree": 20, "disagree": 0, "too_close_to_tell": 1}, "mean_difference": -3.86, "mean_absolute_difference_as_percent_of_the_mean_size": 6.3, "mean_absolute_difference_in_changes_between_members_as_percent_of_their_mean_size": 10.7}, "CCSD(T) against ωB97M-V": {"on_each_member's_sign": {"agree": 6, "disagree": 0}, "on_each_pair's_order": {"agree": 14, "disagree": 0, "too_close_to_tell": 1}, "mean_difference": 5.15, "mean_absolute_difference_as_percent_of_the_mean_size": 12.8, "mean_absolute_difference_in_changes_between_members_as_percent_of_their_mean_size": 27.5}}}, {"quantity": "the path's highest free energy above the separate reactants at 25 °C, in kJ/mol", "methods_and_checks": ["Each cluster is a free molecule, whose name gives the bond that breaks after a dash, or as atoms 1 and 2 of its SMILES, and one step's rate isn't a film's etch rate. The functionals' values are def2-TZVPD single points by PySCF 2.15.1, in SMD water unless another continuum is named, on B3LYP-D4's structures, which a learned potential proposed, and with B3LYP-D4's vibrations. Any CCSD(T) is Psi4 1.11's DLPNO, with MP2's correction to the basis limit and ωB97M-V's solvation. The separate reactants are the cluster alone, and the etchant with its waters, each at 1 mol/L but for water, which is pure. Every method's barrier is along the path whose top is the lowest found by ωB97M-V, though it may start from a minimum beside that path, and every method's highest free energy is on that same path, which needn't be the lowest by the other methods. These calculations missed their check against measurements. ωB97M-V's barriers are 13 kJ/mol (17%) off on average for molecules in water, and order 49 of 53 clearly different pairs rightly, but its differences are about as far off as the measured ones are large. Against films' etch rates it's 27 kJ/mol (30%) off for Si, Ge and their compounds, and 44 (54%) too low for metals' oxides. It orders only 24 of 35 clear pairs of films rightly, and wrongly makes nitride faster than silica in dilute HF, and Ge slower than Si in H₂O₂.", {"for": ["OH⁻", "H₃O⁺ (hydrolysis)", "F⁻", "HF₂⁻"], "about": "The continuum alone hydrates a small ion too weakly, so with few waters the separate reactants lie too high, by tens of kJ/mol where there are none, and the levels above them are too low. The barrier can still be much higher, with so little water to carry a proton or hydrate the group that leaves."}, {"for": ["OH⁻", "H₃O⁺ (hydrolysis)"], "about": "Water's own path also runs in such a bath, so a barrier above water's doesn't mean that this etchant slows the step."}], "members": [{"member": "water", "ωB97M-V": 106.5, "PBE0-D3(BJ)": 103.0, "r²SCAN-D4": 93.0, "LC-ωPBE-D3(BJ)": 109.6, "CCSD(T)": 122.1, "ωB97M-V in C-PCM": 103.1}, {"member": "OH⁻", "ωB97M-V": -10.7, "PBE0-D3(BJ)": -12.3, "r²SCAN-D4": -19.9, "LC-ωPBE-D3(BJ)": -5.8, "CCSD(T)": -7.5, "ωB97M-V in C-PCM": -42.3}, {"member": "H₃O⁺ (hydrolysis)", "ωB97M-V": 51.0, "PBE0-D3(BJ)": 53.4, "r²SCAN-D4": 52.8, "LC-ωPBE-D3(BJ)": 55.6, "CCSD(T)": 59.6, "ωB97M-V in C-PCM": 40.4}, {"member": "HF", "ωB97M-V": 70.1, "PBE0-D3(BJ)": 68.9, "r²SCAN-D4": 58.5, "LC-ωPBE-D3(BJ)": 72.0, "CCSD(T)": 89.0, "ωB97M-V in C-PCM": 70.7}, {"member": "F⁻", "ωB97M-V": -4.6, "PBE0-D3(BJ)": -6.9, "r²SCAN-D4": -19.8, "LC-ωPBE-D3(BJ)": 5.6, "CCSD(T)": -6.4, "ωB97M-V in C-PCM": -7.9}, {"member": "HF₂⁻", "ωB97M-V": 21.7, "PBE0-D3(BJ)": 26.0, "r²SCAN-D4": 13.4, "LC-ωPBE-D3(BJ)": 31.7, "CCSD(T)": 28.3, "ωB97M-V in C-PCM": 18.0}, {"member": "H₃PO₄", "ωB97M-V": 44.2, "PBE0-D3(BJ)": 42.0, "r²SCAN-D4": 35.8, "LC-ωPBE-D3(BJ)": 45.1, "ωB97M-V in C-PCM": 36.7}], "agreement": {"margin": 4.0, "all methods": {"on_each_member's_sign": {"agree": 6, "disagree": 1}, "on_each_pair's_order": {"agree": 19, "disagree": 0, "too_close_to_tell": 2}}, "PBE0-D3(BJ) against ωB97M-V": {"on_each_member's_sign": {"agree": 7, "disagree": 0}, "on_each_pair's_order": {"agree": 21, "disagree": 0}, "mean_difference": -0.586, "mean_absolute_difference_as_percent_of_the_mean_size": 5.7, "mean_absolute_difference_in_changes_between_members_as_percent_of_their_mean_size": 6.4}, "r²SCAN-D4 against ωB97M-V": {"on_each_member's_sign": {"agree": 7, "disagree": 0}, "on_each_pair's_order": {"agree": 20, "disagree": 0, "too_close_to_tell": 1}, "mean_difference": -9.2, "mean_absolute_difference_as_percent_of_the_mean_size": 22.0, "mean_absolute_difference_in_changes_between_members_as_percent_of_their_mean_size": 12.2}, "LC-ωPBE-D3(BJ) against ωB97M-V": {"on_each_member's_sign": {"agree": 6, "disagree": 1}, "on_each_pair's_order": {"agree": 21, "disagree": 0}, "mean_difference": 5.09, "mean_absolute_difference_as_percent_of_the_mean_size": 11.5, "mean_absolute_difference_in_changes_between_members_as_percent_of_their_mean_size": 8.7}, "ωB97M-V in C-PCM against ωB97M-V": {"on_each_member's_sign": {"agree": 7, "disagree": 0}, "on_each_pair's_order": {"agree": 20, "disagree": 0, "too_close_to_tell": 1}, "mean_difference": -8.5, "mean_absolute_difference_as_percent_of_the_mean_size": 19.7, "mean_absolute_difference_in_changes_between_members_as_percent_of_their_mean_size": 21.7}, "CCSD(T) against ωB97M-V": {"on_each_member's_sign": {"agree": 6, "disagree": 0}, "on_each_pair's_order": {"agree": 14, "disagree": 0, "too_close_to_tell": 1}, "mean_difference": 8.52, "mean_absolute_difference_as_percent_of_the_mean_size": 20.7, "mean_absolute_difference_in_changes_between_members_as_percent_of_their_mean_size": 17.0}}}, {"quantity": "the free energy of the whole reaction with the neutral reagent, between separate molecules with no explicit water at 25 °C, in kJ/mol", "methods_and_checks": ["Each cluster is a free molecule, whose name gives the bond that breaks after a dash, or as atoms 1 and 2 of its SMILES, and one step's rate isn't a film's etch rate. The functionals' values are def2-TZVPD single points by PySCF 2.15.1, in SMD water unless another continuum is named, on B3LYP-D4's structures, which a learned potential proposed, and with B3LYP-D4's vibrations. Any CCSD(T) is Psi4 1.11's DLPNO, with MP2's correction to the basis limit and ωB97M-V's solvation. The separate reactants are the cluster alone, and the etchant with its waters, each at 1 mol/L but for water, which is pure.", "Against eight measured equilibria, ωB97M-V's net reactions are 28 kJ/mol (109%) too favourable for the four in which HF replaces a borate's OH, and 6 (47%) off on average for the rest.", {"for": ["HF"], "about": "Against the NBS tables (Wagman et al., J. Phys. Chem. Ref. Data 11, Suppl. 2, 1982), ωB97M-V in SMD hydrates a lone HF 14 kJ/mol (43%) too weakly, and a water 4 kJ/mol (16%) too strongly, which by itself makes the side with HF too high."}], "members": [{"member": "water", "ωB97M-V": 0.3, "PBE0-D3(BJ)": 0.3, "r²SCAN-D4": -0.8, "LC-ωPBE-D3(BJ)": 1.9, "CCSD(T)": 1.5, "ωB97M-V in C-PCM": 1.9}, {"member": "HF", "ωB97M-V": -21.6, "PBE0-D3(BJ)": -20.3, "r²SCAN-D4": -24.2, "LC-ωPBE-D3(BJ)": -19.8, "CCSD(T)": -17.1, "ωB97M-V in C-PCM": -17.2}, {"member": "H₃PO₄", "ωB97M-V": 6.5, "PBE0-D3(BJ)": 6.0, "r²SCAN-D4": 6.7, "LC-ωPBE-D3(BJ)": 7.1, "CCSD(T)": 7.7, "ωB97M-V in C-PCM": 9.4}], "agreement": {"margin": 4.0, "all methods": {"on_each_member's_sign": {"agree": 2, "disagree": 0, "too_close_to_tell": 1}, "on_each_pair's_order": {"agree": 3, "disagree": 0}}, "PBE0-D3(BJ) against ωB97M-V": {"on_each_member's_sign": {"agree": 2, "disagree": 0, "too_close_to_tell": 1}, "on_each_pair's_order": {"agree": 3, "disagree": 0}, "mean_difference": 0.267, "mean_absolute_difference_as_percent_of_the_mean_size": 6.3, "mean_absolute_difference_in_changes_between_members_as_percent_of_their_mean_size": 6.4}, "r²SCAN-D4 against ωB97M-V": {"on_each_member's_sign": {"agree": 2, "disagree": 0, "too_close_to_tell": 1}, "on_each_pair's_order": {"agree": 3, "disagree": 0}, "mean_difference": -1.17, "mean_absolute_difference_as_percent_of_the_mean_size": 13.7, "mean_absolute_difference_in_changes_between_members_as_percent_of_their_mean_size": 10.0}, "LC-ωPBE-D3(BJ) against ωB97M-V": {"on_each_member's_sign": {"agree": 2, "disagree": 0, "too_close_to_tell": 1}, "on_each_pair's_order": {"agree": 3, "disagree": 0}, "mean_difference": 1.33, "mean_absolute_difference_as_percent_of_the_mean_size": 14.1, "mean_absolute_difference_in_changes_between_members_as_percent_of_their_mean_size": 4.3}, "CCSD(T) against ωB97M-V": {"on_each_member's_sign": {"agree": 2, "disagree": 0, "too_close_to_tell": 1}, "on_each_pair's_order": {"agree": 3, "disagree": 0}, "mean_difference": 2.3, "mean_absolute_difference_as_percent_of_the_mean_size": 24.3, "mean_absolute_difference_in_changes_between_members_as_percent_of_their_mean_size": 11.7}, "ωB97M-V in C-PCM against ωB97M-V": {"on_each_member's_sign": {"agree": 2, "disagree": 0, "too_close_to_tell": 1}, "on_each_pair's_order": {"agree": 3, "disagree": 0}, "mean_difference": 2.97, "mean_absolute_difference_as_percent_of_the_mean_size": 31.3, "mean_absolute_difference_in_changes_between_members_as_percent_of_their_mean_size": 10.0}}}]}